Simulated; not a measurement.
{"title": "HF adding across the Si–N back bond (to *NH) of (*N)₂(*NH)Si(OH), with H₂O as the proton's relay, on β-Si₃N₄(0001) with 6.0 NH₂ and 6.0 NH per nm²", "sort": "addition across a back bond", "process": "chemical etching, by neutral molecules or atoms in a vacuum, with no ions, light or solvent", "equation": "(*N)₂(*NH)Si(OH) + HF(g) + H₂O(g) → (*N)₂SiF(OH)···*NH₂ + H₂O(g)", "notation": "A star marks an atom that is bound to the rest of the solid, a dot a dangling bond, and (g) one molecule or atom in the gas.", "surface": "β-Si₃N₄(0001) with 6.0 NH₂ and 6.0 NH per nm². On the reacting Si atom, OH took the place of NH₂.", "molecules": ["HF, hydrogen fluoride", "H₂O, water"], "series": [{"series": "A molecule breaks one of a surface atom's bonds (the proton's relay: H₂O; the surface: β-Si₃N₄(0001) with 6.0 NH₂ and 6.0 NH per nm²; the site: 1; the bond: to *NH (a back bond); the atom's end groups: (OH); the atom's bonds to the solid: 3)", "what_changes": "the etchant", "here": "HF"}, {"series": "A molecule breaks one of a surface atom's bonds (the etchant: HF; the surface: β-Si₃N₄(0001) with 6.0 NH₂ and 6.0 NH per nm²; the site: 1; the bond: to *NH (a back bond); the atom's end groups: (OH); the atom's bonds to the solid: 3)", "what_changes": "the proton's relay", "here": "H₂O"}, {"series": "A molecule breaks one of a surface atom's bonds (the etchant: HF; the proton's relay: H₂O; the surface: β-Si₃N₄(0001) with 6.0 NH₂ and 6.0 NH per nm²; the site: 1; the bond: to *NH (a back bond); the atom's bonds to the solid: 3)", "what_changes": "the atom's end groups", "here": "(OH)"}, {"series": "A molecule breaks one of a surface atom's bonds (the etchant: HF; the proton's relay: H₂O; the atom's end groups: (OH); the atom's bonds to the solid: 3; the kind of bond: one to the solid)", "what_changes": "the surface and its site, and where an atom has unlike bonds the one that breaks", "here": "β-Si₃N₄(0001) with 6.0 NH₂ and 6.0 NH per nm²; site 1; (*N)₂(*NH)Si(OH); bond to *NH (a back bond)"}], "method": {"slab": "The slab was cut from the bulk crystal, with five atomic planes. Its lowest layers are held at the bulk's places, and their cut bonds are capped with H. Its top was annealed with the learned potential PET-MAD-S 1.6, and r²SCAN+rVV10 then chose among several forms. For this record DFT relaxed all but the 60 held atoms of the slab's 158 (Si₄₅N₆₈H₄₄O), in a periodic cell of 13.16 by 13.16 Å at 120° (1.50 nm²) that is 25 Å high. The cell's sides and the held atoms' places were set beforehand, with our DFT code, another plane-wave PAW code.", "dft": "Plane-wave PAW DFT in VASP 6.6.1, with a cutoff of 500 eV, the Γ point alone, Gaussian smearing of 0.01 eV and a dipole correction. Each gas is one molecule in a box, at the same cutoff. The PAW datasets are VASP's F_GW_new, H_GW, N_GW_new, O_GW_new and Si, whose projectors are applied in real space on slabs. Structures were converged on r²SCAN+rVV10's own forces, to 0.03 eV/Å unless a doubt says otherwise, by our optimiser, in which a learned potential only chooses the next point. Each energy is then a single point from a fresh start, with its total moment held at a whole number. Where a closed shell on a slab had orbitals that polarise easily, or a narrow gap, a start with opposed moments was tried too, and a triplet if that won, if the gap was narrow or, in r²SCAN+rVV10, if one atom had filled and empty levels close together. A molecule with a small gap was tried at other total moments. Other methods began from r²SCAN+rVV10's moments, and on a slab kept an open shell's total. The lowest state is given, and that search can miss a lower one. The values in HSE06-D3(BJ), rev-vdW-DF2 and RPBE are such single points on r²SCAN+rVV10's structures, and not those methods' own minima or saddles. RPBE has no dispersion term, so can put a state that dispersion binds, as it does a large adsorbed molecule, far too high. Short launches in RPBE start each run, seed its spins, and print the charges of r²SCAN+rVV10's orbitals, which they then hold still. Their energies and forces, of which VASP can warn, aren't used. HSE06's exact exchange is on VASP's coarser grid (PRECFOCK = Fast), which by an estimate puts about 1% of such cases off by 0.02 to 0.05 eV, or over 10% of a small value.", "search": "Paths were searched with the potential PET-MAD (PET-MAD-S 1.6, learned from r²SCAN without spin), with D3(BJ) added. From 1 choice of reacting atoms it relaxed 161 poses with the bonds half made, tried to climb from 13 of them to saddles, and drove the bonds from 16 other starts, and found 15 paths, repeats included. 5 of the lowest paths were then tried in DFT. The record gives one that runs downhill from the gas if there is one, and otherwise the lowest, preferring those without side reactions. Each saddle has a negative curvature in DFT, and was followed down on both sides. A lower path, or another reaction altogether, may exist. Any barrier between the gas and the path's start wasn't searched for in DFT. Beside those counts, a second search from 29 new starts, with another learned potential, offered DFT two further paths. The path that is given came from it. Adsorbed forms were then sought again, by 347 relaxations on PET-MAD, this time also keeping those in which a proton passes to a base. Some began on the nearby NH₂ groups, which was only tried for hydrogen halides. DFT relaxed 3 of the new forms, which gave the adsorbed complex.", "clusters": "A value “on a cluster” is the slab's in HSE06-D3(BJ), plus the named method's less HSE06-D3(BJ)'s on H15FN4O2Si3, which is cut from each structure around the reacting atoms, with H on its 8 cut bonds. A gas is its own cluster. Those runs are PySCF's, all-electron and scalar-relativistic (X2C), with density fitting and no counterpoise correction. The functionals are in x2c-TZVPPall with added diffuse functions, and the VV10 and rVV10 terms are evaluated on densities that were converged without them. CCSD(T) is on restricted Hartree–Fock orbitals in x2c-TZVPPall, with a frozen core, and without the empty natural orbitals that MP2 and HSE06 hardly fill. MP2 adds those orbitals and the step to x2c-QZVPPall with diffuse functions, without extrapolating. Whatever the cluster leaves out, such as most of a molecule's binding by dispersion, stays the hybrid's. As a test of the cut, the change from r²SCAN+rVV10 to HSE06-D3(BJ) in the barrier differs by 0.13 eV between cluster and slab, or 9% of that value. In six steps of deposition, ωB97M-V's values on a cluster lay a mean 0.07 eV (6%) from its values on the whole slab in our DFT code, mostly binding more, and 0.19 eV (25%) for one adsorption.", "zero_point_terms": "They are harmonic, from the vibrations of 13 atoms at and around the reacting bonds, with all the others held. DFT's are from central differences of 0.03 Å, which soften the turning of an X–H, so that a free H₂'s or HF's reads up to about 200i cm⁻¹. "}, "known_errors": ["Where 17 saddles from the same search were set against experiments, mostly for small molecules on silicon and metals, r²SCAN+rVV10's energy from the gas was off by 0.38 eV on average (70% of their mean size), and too low in 16. Against seven measured activation energies of eliminations from silanes, halodisilanes and germanes in the gas, r²SCAN+rVV10 with zero-point terms was off by 0.18 eV on average (8%), and missed our mark on the changes between like reactions (0.28 eV off, or about 100% of their mean size). On those molecules ωB97M-V (7%) and CCSD(T) (5%) met our marks. The highest step of one atom's removal didn't predict the measured activation energies of eight whole etches of Si and SiO₂, and missed our mark. Three of those, all by halogens or their atoms, had a stage for which no path to a stable product was found, and the other five were off by 0.8 eV on average (about 80%). These checks, and any counts of repeated searches, are from calculations in our DFT code, another code. The quickest 26 of 28 steps that were searched afresh in both codes had the same sort of outcome, though in one a search found only a part of the path. Their r²SCAN+rVV10 barriers and other energies differed by a mean 0.018 eV (under 2%), and by at most 0.05 eV but for two reaction energies (0.13 and 0.28 eV), whose searches probably found different products. The other 2 weren't compared.", "In a random 44 steps with a whole barrier, a harder search from another seed moved that by a mean 0.04 eV (3%), and lowered no highest saddle by over 0.05 eV, but in two it found only a barrier 0.3 or 0.5 eV (5 or 48%) higher. Of eight with a partial or stray path, it lowered one by 1.05 eV (75% of those barriers' mean). Of 11 with no barrier, it gave a saddle in one. ", "Energies are electronic ones, extrapolated to no smearing, with no zero-point, thermal or entropy terms and no spin–orbit coupling. They hold for this slab and coverage, and the slab's size wasn't varied for this case.", "A lower adsorbed form may still lie nearby. "], "doubts": ["The crystal's own narrow channels run straight through the slab, to its held back."], "reacting_bonds": {"mechanism_searched": "The reacting Si atom gains F, and its N gains H. The proton goes by way of H₂O, which takes it and gives up one of its own. The learned potential found no product in which those two stay apart, so they may keep a dative bond (···).", "site_and_mechanism": "by a relay", "bonds_to_form": ["Si85–F159", "O161–H160", "N99–H162"], "bonds_to_break": ["F159–H160", "O161–H162"], "bonds_free_to_break_or_stay": ["Si85–N99"]}, "outcome": "Two saddles were found on the path. The step's largest rise is from the adsorbed complex to the products apart.", "values": [{"quantity": "barrier", "definition": "The energy of saddle 1 less that of the adsorbed complex. It's the path's largest rise from a minimum to a later saddle. The path itself starts 0.08 eV above the latter, and no barrier between those two was calculated. Each method takes its own largest such value, among the sound states that it calculated, so in CCSD(T) on a cluster and ωB97M-V on a cluster it's from the path's start to saddle 1; and in HSE06-D3(BJ) it's from the adsorbed complex to saddle 2; and in RPBE it's from the path's start to saddle 2.", "eV": {"r²SCAN+rVV10": 1.38, "CCSD(T) on a cluster": 1.48, "HSE06-D3(BJ)": 1.36, "rev-vdW-DF2": 1.33, "RPBE": 1.5, "ωB97M-V on a cluster": 1.42}, "agreement": "The slab's 3 methods with dispersion span 0.05 eV, or 4% of r²SCAN+rVV10's value.", "zero_point_term_to_add_eV": {"r²SCAN+rVV10": -0.07}}, {"quantity": "saddle's energy from the gas", "definition": "The energy of saddle 1 less that of the reactants apart. It's negative where the saddle lies below the gas's level. Each method takes its own largest such value, among the sound states that it calculated, so in HSE06-D3(BJ) and RPBE it's from the reactants apart to saddle 2.", "eV": {"r²SCAN+rVV10": -0.03, "CCSD(T) on a cluster": 0.37, "HSE06-D3(BJ)": 0.13, "rev-vdW-DF2": 0.01, "RPBE": 0.84, "ωB97M-V on a cluster": 0.25}, "agreement": "The slab's 3 methods with dispersion lie on both sides of zero, and span 0.16 eV.", "zero_point_term_to_add_eV": {"r²SCAN+rVV10": 0.07}}, {"quantity": "reverse barrier", "definition": "The energy of saddle 1 less that of intermediate 2. It's the largest such rise on the way back from the path's end.", "eV": {"r²SCAN+rVV10": 0.79, "CCSD(T) on a cluster": 0.8, "HSE06-D3(BJ)": 0.71, "rev-vdW-DF2": 0.71, "RPBE": 0.73, "ωB97M-V on a cluster": 0.81}, "agreement": "The slab's 3 methods with dispersion span 0.08 eV, or 10% of r²SCAN+rVV10's value.", "zero_point_term_to_add_eV": {"r²SCAN+rVV10": -0.1}}, {"quantity": "largest rise", "definition": "Each method's own largest rise from one state to a later one, between the reactants and the products, among the states that it calculated. In r²SCAN+rVV10 it's from the adsorbed complex to the products apart. In r²SCAN+rVV10 its surface after the step lies 0.34 eV above the lowest product found, so a better way to the gas may need up to that much less.", "eV": {"r²SCAN+rVV10": 2.01, "CCSD(T) on a cluster": 1.87, "HSE06-D3(BJ)": 1.97, "rev-vdW-DF2": 1.97, "RPBE": 1.82, "ωB97M-V on a cluster": 1.87}, "agreement": "The slab's 3 methods with dispersion span 0.04 eV, or 2% of r²SCAN+rVV10's value.", "zero_point_term_to_add_eV": {"r²SCAN+rVV10": -0.02}}, {"quantity": "adsorption energy", "definition": "The energy of the adsorbed complex less that of the reactants apart. It's negative where the gas binds, and includes a proton's move to a base. Only places near the reacting sites were searched.", "eV": {"r²SCAN+rVV10": -1.41, "CCSD(T) on a cluster": -1.03, "HSE06-D3(BJ)": -1.23, "rev-vdW-DF2": -1.32, "RPBE": -0.62, "ωB97M-V on a cluster": -1.12}, "agreement": "The slab's 3 methods with dispersion agree on the sign, and span 0.18 eV, or 13% of r²SCAN+rVV10's value. RPBE, without dispersion, has the same sign as r²SCAN+rVV10.", "zero_point_term_to_add_eV": {"r²SCAN+rVV10": 0.14}}, {"quantity": "reaction energy", "definition": "The energy of the products apart less that of the reactants apart. It's negative where the step releases energy. The surface after was relaxed from this path's end, and may not be in its lowest form.", "eV": {"r²SCAN+rVV10": 0.6, "CCSD(T) on a cluster": 0.77, "HSE06-D3(BJ)": 0.74, "rev-vdW-DF2": 0.65, "RPBE": 1.16, "ωB97M-V on a cluster": 0.7}, "agreement": "The slab's 3 methods with dispersion agree on the sign, and span 0.14 eV, or 23% of r²SCAN+rVV10's value. RPBE, without dispersion, has the same sign as r²SCAN+rVV10.", "zero_point_term_to_add_eV": {"r²SCAN+rVV10": 0.12}}, {"quantity": "reaction energy to the lowest product found", "definition": "The same equation's energy, to the lowest product found, which another step's search on this surface had reached in another program, and DFT relaxed again here. No path to that product was calculated. This case's series take this value. Its route or site: by a relay. In it Si85 is bonded to F159, O157, N94, N79 and N99; N99 is bonded to H162, H132, Si72 and Si85; F159 is bonded to Si85; H162 is bonded to N99.", "eV": {"r²SCAN+rVV10": 0.26, "HSE06-D3(BJ)": 0.46, "rev-vdW-DF2": 0.36, "RPBE": 0.87}, "agreement": "The slab's 3 methods with dispersion agree on the sign, and span 0.20 eV, or 77% of r²SCAN+rVV10's value. RPBE, without dispersion, has the same sign as r²SCAN+rVV10."}, {"quantity": "reaction energy before anything leaves", "definition": "The energy of the path's end less that of the reactants apart.", "eV": {"r²SCAN+rVV10": -0.14, "CCSD(T) on a cluster": 0.13, "HSE06-D3(BJ)": 0.08, "rev-vdW-DF2": -0.02, "RPBE": 0.85, "ωB97M-V on a cluster": 0.03}, "agreement": "The slab's 3 methods with dispersion disagree on the sign, and span 0.22 eV, or 157% of r²SCAN+rVV10's value. RPBE, without dispersion, has the opposite sign to r²SCAN+rVV10. CCSD(T) on a cluster has the opposite sign to r²SCAN+rVV10.", "zero_point_term_to_add_eV": {"r²SCAN+rVV10": 0.21}}, {"quantity": "desorption energy of what leaves", "definition": "The energy of the products apart less that of the path's end. It includes the surface's relaxation afterwards, and no barrier to it was searched for. In r²SCAN+rVV10 its surface after the step lies 0.34 eV above the lowest product found, so a better way to the gas may need up to that much less.", "eV": {"r²SCAN+rVV10": 0.74, "CCSD(T) on a cluster": 0.64, "HSE06-D3(BJ)": 0.66, "rev-vdW-DF2": 0.67, "RPBE": 0.31, "ωB97M-V on a cluster": 0.67}, "agreement": "The slab's 3 methods with dispersion agree on the sign, and span 0.08 eV, or 11% of r²SCAN+rVV10's value. RPBE, without dispersion, has the same sign as r²SCAN+rVV10.", "zero_point_term_to_add_eV": {"r²SCAN+rVV10": -0.09}}], "rate_constants": {"about": "log₁₀ of rates in s⁻¹ over one saddle at one site, by harmonic transition-state theory. Each takes its method's energies, and r²SCAN+rVV10's quantum vibrations of the atoms that the zero-point terms cover, with those under 50 cm⁻¹ raised to that. The spread is that of the methods with dispersion. It isn't the whole error, since tunnelling, other paths, anharmonic motion and the other atoms' entropy are left out. None is given where a barrier is too low for the theory, or from a molecule that the method binds by under 3kT. They haven't been checked against measurements, and aren't rates of growth or etching.", "tables": [{"of": "From the adsorbed complex over saddle 1. The products lie above this saddle, so the whole step can be far slower. In CCSD(T) on a cluster, RPBE and ωB97M-V on a cluster another of the path's rises is larger, so there the step can be slower than this. ", "rates": [{"celsius": 25, "log10_per_second": {"r²SCAN+rVV10": -10.1, "CCSD(T) on a cluster": -10.3, "HSE06-D3(BJ)": -9.3, "rev-vdW-DF2": -9.1, "RPBE": -10.2, "ωB97M-V on a cluster": -9.9}, "spread_in_decades": 1.2}, {"celsius": 250, "log10_per_second": {"r²SCAN+rVV10": -0.7, "CCSD(T) on a cluster": -0.8, "HSE06-D3(BJ)": -0.3, "rev-vdW-DF2": -0.2, "RPBE": -0.8, "ωB97M-V on a cluster": -0.6}, "spread_in_decades": 0.6}, {"celsius": 600, "log10_per_second": {"r²SCAN+rVV10": 4.3, "CCSD(T) on a cluster": 4.2, "HSE06-D3(BJ)": 4.5, "rev-vdW-DF2": 4.6, "RPBE": 4.2, "ωB97M-V on a cluster": 4.3}, "spread_in_decades": 0.4}]}, {"of": "Backwards from intermediate 2 over saddle 1. The molecule can desorb instead, so this doesn't rank gases by how readily they react.", "rates": [{"celsius": 25, "log10_per_second": {"r²SCAN+rVV10": 0.3, "CCSD(T) on a cluster": 0.2, "HSE06-D3(BJ)": 1.7, "rev-vdW-DF2": 1.7, "RPBE": 1.3, "ωB97M-V on a cluster": 0.0}, "spread_in_decades": 1.7}, {"celsius": 250, "log10_per_second": {"r²SCAN+rVV10": 5.2, "CCSD(T) on a cluster": 5.1, "HSE06-D3(BJ)": 6.0, "rev-vdW-DF2": 6.0, "RPBE": 5.7, "ωB97M-V on a cluster": 5.0}, "spread_in_decades": 1.0}, {"celsius": 600, "log10_per_second": {"r²SCAN+rVV10": 7.8, "CCSD(T) on a cluster": 7.7, "HSE06-D3(BJ)": 8.2, "rev-vdW-DF2": 8.2, "RPBE": 8.1, "ωB97M-V on a cluster": 7.6}, "spread_in_decades": 0.6}]}]}, "notes": ["In the adsorbed complex a proton is already shared or has passed to a base, and no other bond has changed. That is the lowest state found before the highest saddle.", "Where two minima follow each other on the path, the saddle between them wasn't located. They can differ in conformation or in bonding."], "states": {"about": "All of these are r²SCAN+rVV10's, unless a key names another method. An atom's number is its place in the cell, and a bonded neighbour is any atom within about 1.3 times the sum of the covalent radii, which at a saddle can be a mere contact. Energies count from the surface before the step, with any arriving gas far away. An imaginary wavenumber is from DFT's curvature along a direction that the optimiser's model gave, so its size is roughly a lower limit. Stiff vibrations are the harmonic ones above 1300 cm⁻¹, of the atoms around the reacting bonds alone. A slab's gap and edges are those of the whole thin slab at its k-points, surface states and underside included, so they aren't the material's own. Where a molecule has no bound empty level, its LUMO is a state of its box. The dipole is the whole cell's, and is positive where its positive end is on top. Bader's charges are from VASP's smooth valence density, in basins that critic2 found, and in tests lay up to 0.23 e from those of our DFT code (about 6% of Si's, and 10% of H's). ", "in_order": [{"state": "the surface before the step", "is": "a minimum", "lengths_Å": {"Si85–N99": 1.71}, "stiff_vibrations_per_cm": [3390, 3432], "bonded_neighbours_Å": {"Si85": "O157 1.64, N99 1.71, N94 1.72, N79 1.74", "N99": "H132 1.02, Si85 1.71, Si72 1.71"}, "bader_charges_e": {"Si85": 3.13, "N99": -2.02}, "gap_eV": {"r²SCAN+rVV10": 3.91, "HSE06-D3(BJ)": 4.39}, "band_edges_from_the_vacuum_eV": {"r²SCAN+rVV10": {"highest_filled": -4.49, "lowest_empty": -0.58}, "HSE06-D3(BJ)": {"highest_filled": -5.08, "lowest_empty": -0.69}}, "dipole_e_Å": 0.55, "angles_deg": {"Si85–N99–Si72": 128}}, {"state": "the first arriving gas", "is": "a molecule of HF", "lengths_Å": {"F159–H160": 0.92}, "stiff_vibrations_per_cm": [4055], "bonded_neighbours_Å": {"F159": "H160 0.92", "H160": "F159 0.92"}, "bader_charges_e": {"F159": -0.77, "H160": 0.77}, "homo_lumo_gap_eV": {"r²SCAN+rVV10": 9.72, "HSE06-D3(BJ)": 10.73}}, {"state": "the second arriving gas", "is": "a molecule of H₂O", "lengths_Å": {"O161–H162": 0.96}, "stiff_vibrations_per_cm": [1629, 3778, 3882], "bonded_neighbours_Å": {"O161": "H162 0.96, H163 0.96", "H162": "O161 0.96"}, "bader_charges_e": {"O161": -1.25, "H162": 0.62}, "homo_lumo_gap_eV": {"r²SCAN+rVV10": 7.19, "HSE06-D3(BJ)": 7.95}}, {"state": "the adsorbed complex", "is": "a minimum off the path, the lowest that was found before the step's heavy atoms react, which may lie at another site", "energy_eV": -1.41, "lengths_Å": {"O161–H160": 3.57, "F159–H160": 1.35, "O161–H162": 0.96, "H160–N139": 1.13, "H163–O157": 1.77}, "stiff_vibrations_per_cm": [1328, 1400, 1654, 1716, 3229, 3394, 3422, 3847], "bonded_neighbours_Å": {"N139": "H145 1.02, H143 1.03, H160 1.13, Si88 1.81", "O157": "H158 0.99, Si85 1.65", "F159": "none", "H160": "N139 1.13", "O161": "H162 0.96, H163 0.98", "H162": "O161 0.96", "H163": "O161 0.98"}, "bader_charges_e": {"N139": -1.6, "O157": -1.5, "F159": -0.81, "H160": 0.6, "O161": -1.32, "H162": 0.64, "H163": 0.68, "sum over the atoms from the gas": -0.22}, "gap_eV": {"r²SCAN+rVV10": 4.08, "HSE06-D3(BJ)": 4.59}, "dipole_e_Å": 0.29, "other_bonds_since_the_reactants": "N139–H160 formed"}, {"state": "the path's start", "is": "a minimum", "energy_eV": -1.33, "lengths_Å": {"Si85–F159": 4.49, "O161–H160": 1.49, "N99–H162": 2.88, "F159–H160": 0.99, "O161–H162": 0.98, "Si85–N99": 1.71}, "stiff_vibrations_per_cm": [1681, 2752, 3267, 3401, 3440, 3508], "bonded_neighbours_Å": {"Si85": "O157 1.66, N99 1.71, N94 1.71, N79 1.73", "N99": "H132 1.02, Si85 1.71, Si72 1.71", "F159": "H160 0.99", "H160": "F159 0.99", "O161": "H162 0.98, H163 0.98", "H162": "O161 0.98"}, "bader_charges_e": {"Si85": 3.13, "N99": -2.01, "F159": -0.82, "H160": 0.75, "O161": -1.3, "H162": 0.63, "sum over the atoms from the gas": -0.06}, "gap_eV": {"r²SCAN+rVV10": 4.18, "HSE06-D3(BJ)": 4.72}, "dipole_e_Å": 0.0}, {"state": "saddle 1", "is": "a saddle", "energy_eV": -0.03, "lengths_Å": {"Si85–F159": 3.83, "O161–H160": 1.23, "N99–H162": 1.12, "F159–H160": 1.12, "O161–H162": 1.54, "Si85–N99": 1.81}, "angles_deg": {"H160–F159–Si85": 58, "N99–Si85–F159": 75, "F159–H160–O161": 176, "H162–O161–H160": 111, "O161–H162–N99": 155, "Si85–N99–H162": 98}, "imaginary_wavenumber_per_cm": 365, "stiff_vibrations_per_cm": [1367, 1544, 1586, 2191, 2835, 3202, 3800], "bonded_neighbours_Å": {"Si85": "O157 1.63, N94 1.69, N79 1.72, N99 1.81", "N99": "H132 1.06, H162 1.12, Si85 1.81, Si72 1.81", "F159": "H160 1.12", "H160": "F159 1.12, O161 1.23", "O161": "H163 0.96, H160 1.23", "H162": "N99 1.12"}, "bader_charges_e": {"Si85": 3.12, "N99": -1.92, "F159": -0.81, "H160": 0.7, "O161": -1.3, "H162": 0.56}, "gap_eV": {"r²SCAN+rVV10": 4.43, "HSE06-D3(BJ)": 5.01}, "dipole_e_Å": -0.38}, {"state": "intermediate 1", "is": "a minimum", "energy_eV": -0.14, "lengths_Å": {"Si85–F159": 3.51, "O161–H160": 1.03, "N99–H162": 1.02, "F159–H160": 1.45, "O161–H162": 2.37, "Si85–N99": 1.82}}, {"state": "intermediate 2", "is": "a minimum", "energy_eV": -0.81, "lengths_Å": {"Si85–F159": 4.12, "O161–H160": 0.98, "N99–H162": 1.08, "F159–H160": 1.84, "O161–H162": 3.06, "Si85–N99": 1.8}, "stiff_vibrations_per_cm": [1351, 1551, 1658, 2436, 2919, 3290, 3531, 3751], "bonded_neighbours_Å": {"Si85": "O157 1.63, N94 1.69, N79 1.72, N99 1.80", "N99": "H132 1.06, H162 1.08, Si72 1.80, Si85 1.80", "F159": "none", "H160": "O161 0.98", "O161": "H163 0.97, H160 0.98", "H162": "N99 1.08"}, "bader_charges_e": {"Si85": 3.12, "N99": -1.91, "F159": -0.83, "H160": 0.64, "O161": -1.3, "H162": 0.52}, "gap_eV": {"r²SCAN+rVV10": 4.53, "HSE06-D3(BJ)": 5.03}, "dipole_e_Å": -0.45}, {"state": "saddle 2", "is": "a saddle", "energy_eV": -0.09, "lengths_Å": {"Si85–F159": 2.2, "O161–H160": 1.0, "N99–H162": 1.07, "F159–H160": 1.58, "O161–H162": 2.98, "Si85–N99": 1.82}, "angles_deg": {"H160–F159–Si85": 105, "N99–Si85–F159": 74, "F159–H160–O161": 170, "H162–O161–H160": 56, "O161–H162–N99": 129, "Si85–N99–H162": 111}, "stiff_vibrations_per_cm": [1591, 1677, 2651, 3084, 3116, 3145, 3819], "bonded_neighbours_Å": {"Si85": "O157 1.63, N94 1.71, N99 1.82, N79 1.83, F159 2.20", "N99": "H132 1.04, H162 1.07, Si72 1.79, Si85 1.82", "F159": "Si85 2.20", "H160": "O161 1.00", "O161": "H163 0.96, H160 1.00", "H162": "N99 1.07"}, "bader_charges_e": {"Si85": 3.12, "N99": -1.87, "F159": -0.84, "H160": 0.7, "O161": -1.33, "H162": 0.54}, "gap_eV": {"r²SCAN+rVV10": 4.18, "HSE06-D3(BJ)": 4.74}, "dipole_e_Å": -0.06}, {"state": "the path's end", "is": "a minimum", "energy_eV": -0.14, "lengths_Å": {"Si85–F159": 1.85, "O161–H160": 0.98, "N99–H162": 1.06, "F159–H160": 1.71, "O161–H162": 3.05, "Si85–N99": 1.84}, "stiff_vibrations_per_cm": [1323, 1605, 1662, 2693, 3110, 3187, 3425, 3802], "bonded_neighbours_Å": {"Si85": "O157 1.65, N94 1.72, N99 1.84, N79 1.92, F159 1.85", "N99": "H132 1.04, H162 1.06, Si72 1.78, Si85 1.84", "F159": "Si85 1.85", "H160": "O161 0.98", "O161": "H163 0.96, H160 0.98", "H162": "N99 1.06"}, "bader_charges_e": {"Si85": 3.15, "N99": -1.84, "F159": -0.87, "H160": 0.68, "O161": -1.32, "H162": 0.52}, "gap_eV": {"r²SCAN+rVV10": 4.0, "HSE06-D3(BJ)": 4.55}, "dipole_e_Å": 0.18}, {"state": "the surface after the step", "is": "a minimum", "lengths_Å": {"Si85–F159": 1.76, "N99–H162": 1.06, "Si85–N99": 1.86}, "stiff_vibrations_per_cm": [1328, 1606, 2757, 3126, 3322], "bonded_neighbours_Å": {"Si85": "O157 1.66, N94 1.73, N99 1.86, N79 1.95, F159 1.76", "N99": "H132 1.04, H162 1.06, Si72 1.77, Si85 1.86", "F159": "Si85 1.76", "H162": "N99 1.06"}, "bader_charges_e": {"Si85": 3.15, "N99": -1.83, "F159": -0.88, "H162": 0.52}, "gap_eV": {"r²SCAN+rVV10": 3.87, "HSE06-D3(BJ)": 4.4}, "band_edges_from_the_vacuum_eV": {"r²SCAN+rVV10": {"highest_filled": -4.63, "lowest_empty": -0.76}, "HSE06-D3(BJ)": {"highest_filled": -5.23, "lowest_empty": -0.83}}, "dipole_e_Å": 0.42}, {"state": "the leaving gas", "is": "a molecule of H₂O", "lengths_Å": {"O161–H160": 0.96}, "stiff_vibrations_per_cm": [1628, 3778, 3882], "bonded_neighbours_Å": {"H160": "O161 0.96", "O161": "H163 0.96, H160 0.96"}, "bader_charges_e": {"H160": 0.62, "O161": -1.23}, "homo_lumo_gap_eV": {"r²SCAN+rVV10": 7.19, "HSE06-D3(BJ)": 7.95}}]}, "structures": {"about": "Positions in Å of the reacting groups and the atoms that hold them, with the vacuum along +z. The minima and saddles are r²SCAN+rVV10's. The slab is periodic in its plane, so two bonded atoms may be printed a cell apart."}, "run_times": ["relaxations with the learned potential PET-MAD and D3(BJ) (158 atoms): 111 s on 8 vCPUs (AMD EPYC).", "search for the lowest product with the learned potential PET-MAD and D3(BJ) (160 atoms): 569 s on 16 vCPUs (AMD EPYC).", "search for the step's paths with the learned potential PET-MAD and D3(BJ) (163 atoms): 10,446 s on 16 vCPUs (AMD EPYC).", "starts for a second search with the learned potential PET-MAD and D3(BJ) (163 atoms): 469 s on 8 vCPUs (AMD EPYC).", "searches for saddles and their ends with a learned potential, and not DFT (163 atoms): 213 s on one shared H100.", "single points on a second search's paths with the learned potential PET-MAD and D3(BJ) (163 atoms): 296 s on 4 vCPUs (AMD EPYC).", "search for adsorbed complexes with the learned potential PET-MAD and D3(BJ), 3 runs (163 atoms): 922 to 1,168 s each on 16 vCPUs (AMD EPYC).", "single points of a molecule or a capped cluster in HSE06-D3(BJ), ωB97M-V, r²SCAN+rVV10, in a triple-zeta basis, in PySCF, 11 runs (2 to 25 atoms): 8 to 240 s each on 8 vCPUs (AMD EPYC, Intel Xeon).", "CCSD(T) of a molecule or a capped cluster in a triple-zeta basis, with MP2 in a quadruple-zeta one, in PySCF, 8 runs (20 to 25 atoms): 416 to 2,504 s each on 16 vCPUs (AMD EPYC, Intel Xeon).", "CCSD(T) of a molecule or a capped cluster in a triple-zeta basis, with MP2 in a quadruple-zeta one, in PySCF, 3 runs (2 to 3 atoms): 6 to 10 s each on 8 vCPUs (AMD EPYC, Intel Xeon)."]}